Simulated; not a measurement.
{"material": "amorphous Sc₀.₆Ti₀.₄O₁.₇ on monolayer MoS₂", "family": "amorphous insulators on monolayer channels", "design": {"channel": "MoS2", "host": "Sc", "guest": "Ti", "share": 0.4, "nitrogen": 0}, "what": "one cell of amorphous Sc₀.₆Ti₀.₄O₁.₇", "formula": "Sc24Ti16O68", "method": "Quenched from the melt with the learned potential PET-MAD, which also gave the vibrations, and relaxed with its cell in r²SCAN (our DFT code). The gap with vibrations is from one snapshot, so its difference from the gap at rest is noisy. A gap is at Γ. It passes over one filled level for every 20 anions, and up to as many empty ones that are spread over fewer than ten atoms. The optical permittivity is from r²SCAN in VASP.", "check_against_measurements": {"summary": "This method failed its check, against 20 barriers for holes by photoemission on MoS₂ and WS₂ of one or more layers. A change of insulator was 1.31 eV off (root mean square), where 0.5 was allowed and predicting no change gives 1.28. The values were 1.0 eV off, and the worst, one each of TiO₂ and ZnO, 2.5 eV. Three changes of channel on silica were 0.95 eV off, against 0.57. Six conduction edges by internal photoemission were from 0.4 eV too low to 1.4 eV too high. These figures are from before hydrogen was tethered to the anions in the melt. The channel's gap, which the barrier for electrons subtracts, is unchecked, as are the density, the permittivity and the bonds.", "properties": {}}, "caveats": ["By our own rule, a cell is partly crystallised if its cations' strongest Bragg peak is over half a perfect crystal's. Glassy ones have 0.15 to 0.4 of it, and some lie between.", "The hybrid's gaps of these glasses can miss those of real films by about 2 eV either way. Silica's is 9.9 eV against a measured 8.9 (Afanas'ev and Stesmans, 2000)."], "quench_ps": 13.8, "partly_crystallised": false, "density_g_cm3": 3.612, "optical_permittivity_zz": 4.526, "gap_ev": {"r2scan": 3.754, "hse06": 4.995, "dielectric_dependent_pbe0": 5.476, "dielectric_dependent_pbe0_with_vibrations": 5.206}, "cations": {"Sc": {"anions_around": 5.958, "median_bond_angstrom": 2.109}, "Ti": {"anions_around": 5.25, "median_bond_angstrom": 1.898}}, "largest_force_left_ev_angstrom": 0.035, "structure_from_learned_potential": {"lattice_angstrom": [[11.134, 0.0, 0.0], [0.0, 11.134, 0.0], [0.0, 0.0, 11.134]], "sites_fractional": [["Ti", 0.9984, 0.2435, 0.8348], ["Sc", 0.1634, 0.659, 0.4812], ["Ti", 0.056, 0.9056, 0.941], ["O", 0.4103, 0.1355, 0.8127], ["Sc", 0.5316, 0.9666, 0.8082], ["O", 0.6108, 0.2781, 0.9241], ["Sc", 0.7894, 0.1137, 0.5014], ["Ti", 0.3978, 0.7979, 0.2935], ["O", 0.1179, 0.1722, 0.734], ["O", 0.9268, 0.8137, 0.9251], ["O", 0.8374, 0.554, 0.968], ["Ti", 0.3645, 0.1077, 0.9758], ["O", 0.9664, 0.3505, 0.7096], ["O", 0.909, 0.1081, 0.8569], ["O", 0.9409, 0.0196, 0.5745], ["O", 0.7471, 0.8833, 0.2123], ["Ti", 0.9883, 0.8837, 0.6519], ["O", 0.7561, 0.1176, 0.0687], ["Sc", 0.3026, 0.1279, 0.2991], ["Ti", 0.7117, 0.4433, 0.8955], ["Sc", 0.6195, 0.9788, 0.3203], ["Sc", 0.3469, 0.834, 0.9872], ["O", 0.738, 0.3833, 0.1239], ["O", 0.4695, 0.5672, 0.706], ["Ti", 0.5645, 0.2369, 0.728], ["O", 0.2133, 0.0351, 0.5574], ["O", 0.2691, 0.5106, 0.4226], ["Sc", 0.2022, 0.4265, 0.0321], ["Sc", 0.1408, 0.6803, 0.159], ["O", 0.6941, 0.5738, 0.7974], ["O", 0.2142, 0.4547, 0.7021], ["O", 0.481, 0.0878, 0.4011], ["O", 0.0824, 0.8175, 0.5392], ["O", 0.124, 0.1194, 0.3515], ["O", 0.2549, 0.5352, 0.1769], ["Ti", 0.8744, 0.5549, 0.4195], ["O", 0.2829, 0.6594, 0.6131], ["Sc", 0.2482, 0.0421, 0.7403], ["O", 0.4066, 0.9445, 0.6738], ["Sc", 0.8723, 0.5125, 0.1463], ["Ti", 0.7033, 0.2478, 0.208], ["O", 0.3611, 0.2853, 0.374], ["O", 0.0976, 0.2787, 0.9664], ["O", 0.954, 0.4583, 0.3054], ["O", 0.6406, 0.1856, 0.5822], ["Ti", 0.7597, 0.1677, 0.9157], ["Sc", 0.5385, 0.6554, 0.8617], ["O", 0.948, 0.2053, 0.1967], ["O", 0.4627, 0.4354, 0.2007], ["O", 0.2874, 0.9463, 0.3383], ["O", 0.0231, 0.0094, 0.0682], ["Sc", 0.1155, 0.9253, 0.3886], ["O", 0.2421, 0.0039, 0.9249], ["O", 0.6583, 0.0931, 0.7985], ["O", 0.0936, 0.9229, 0.7733], ["O", 0.9187, 0.2233, 0.4661], ["O", 0.3108, 0.7574, 0.1497], ["O", 0.6224, 0.6897, 0.5544], ["O", 0.7662, 0.596, 0.2774], ["O", 0.4953, 0.8992, 0.2286], ["O", 0.3562, 0.7577, 0.8236], ["Sc", 0.4225, 0.6005, 0.1091], ["O", 0.1433, 0.7739, 0.9918], ["O", 0.4955, 0.7314, 0.0131], ["Sc", 0.8746, 0.0348, 0.1833], ["Sc", 0.6349, 0.5177, 0.6301], ["Sc", 0.4446, 0.7524, 0.6407], ["O", 0.5183, 0.4644, 0.4826], ["O", 0.2792, 0.1095, 0.1265], ["O", 0.5654, 0.4964, 0.9823], ["O", 0.9448, 0.6987, 0.1579], ["O", 0.8478, 0.8043, 0.6754], ["O", 0.4446, 0.2999, 0.6329], ["Sc", 0.5233, 0.2665, 0.4614], ["Ti", 0.0743, 0.4295, 0.6226], ["Sc", 0.3625, 0.4725, 0.5881], ["Ti", 0.8549, 0.7808, 0.2688], ["O", 0.367, 0.2935, 0.0041], ["O", 0.3053, 0.5449, 0.9488], ["O", 0.8493, 0.7312, 0.4366], ["O", 0.4238, 0.8091, 0.4649], ["O", 0.6504, 0.3276, 0.3422], ["O", 0.6963, 0.9375, 0.4843], ["O", 0.0561, 0.5385, 0.0505], ["O", 0.9586, 0.9096, 0.2965], ["O", 0.583, 0.8045, 0.7611], ["Sc", 0.0732, 0.156, 0.554], ["Sc", 0.2393, 0.6202, 0.7973], ["Sc", 0.0241, 0.2909, 0.3373], ["Ti", 0.3044, 0.4182, 0.293], ["O", 0.7668, 0.4858, 0.5033], ["O", 0.5539, 0.213, 0.1529], ["O", 0.1223, 0.3266, 0.5067], ["O", 0.0162, 0.5572, 0.5262], ["O", 0.0537, 0.6179, 0.8073], ["O", 0.1528, 0.745, 0.3275], ["Sc", 0.3788, 0.9778, 0.5005], ["Sc", 0.1039, 0.1681, 0.1104], ["O", 0.4873, 0.6536, 0.2774], ["O", 0.7488, 0.1086, 0.3141], ["Sc", 0.5986, 0.5128, 0.3278], ["Ti", 0.5124, 0.3409, 0.0514], ["Ti", 0.9733, 0.6489, 0.9399], ["Ti", 0.7407, 0.7953, 0.5531], ["O", 0.6637, 0.3671, 0.7346], ["O", 0.1817, 0.322, 0.2153], ["O", 0.4674, 0.9815, 0.9817], ["O", 0.839, 0.3159, 0.9013]]}, "structure_after_r2scan": {"lattice_angstrom": [[10.6, -0.161, 0.064], [-0.161, 11.268, -0.468], [0.064, -0.468, 11.31]], "sites_fractional": [["Ti", 0.9936, 0.2581, 0.8419], ["Sc", 0.1869, 0.6733, 0.4896], ["Ti", 0.0815, 0.9158, 0.9334], ["O", 0.4152, 0.1338, 0.806], ["Sc", 0.5092, 0.9596, 0.7968], ["O", 0.6057, 0.2677, 0.9296], ["Sc", 0.784, 0.126, 0.4744], ["Ti", 0.3417, 0.7898, 0.2939], ["O", 0.1071, 0.1921, 0.7325], ["O", 0.9535, 0.8014, 0.9476], ["O", 0.8487, 0.5284, 0.9787], ["Ti", 0.3636, 0.131, 0.9829], ["O", 0.9636, 0.3775, 0.7269], ["O", 0.92, 0.1138, 0.8752], ["O", 0.9478, 0.0278, 0.5438], ["O", 0.736, 0.85, 0.1954], ["Ti", 0.9854, 0.9052, 0.6372], ["O", 0.7427, 0.0888, 0.0604], ["Sc", 0.3059, 0.114, 0.3026], ["Ti", 0.7134, 0.4344, 0.8903], ["Sc", 0.6041, 0.9486, 0.2987], ["Sc", 0.4021, 0.8419, 0.0312], ["O", 0.7232, 0.3536, 0.1356], ["O", 0.4751, 0.5664, 0.7015], ["Ti", 0.5549, 0.2239, 0.726], ["O", 0.2182, 0.067, 0.5609], ["O", 0.29, 0.5109, 0.4122], ["Sc", 0.2386, 0.4332, 0.9627], ["Sc", 0.1392, 0.6385, 0.1605], ["O", 0.7065, 0.574, 0.8055], ["O", 0.2124, 0.4669, 0.7819], ["O", 0.4713, 0.0714, 0.4027], ["O", 0.0898, 0.8324, 0.5296], ["O", 0.1186, 0.1358, 0.3682], ["O", 0.2585, 0.5016, 0.1456], ["Ti", 0.8936, 0.5621, 0.4317], ["O", 0.2642, 0.6431, 0.6452], ["Sc", 0.2388, 0.0647, 0.7407], ["O", 0.3679, 0.9313, 0.6792], ["Sc", 0.8353, 0.5026, 0.1602], ["Ti", 0.7118, 0.213, 0.2129], ["O", 0.3674, 0.2799, 0.3601], ["O", 0.0905, 0.3072, 0.9721], ["O", 0.9438, 0.459, 0.2988], ["O", 0.6348, 0.1688, 0.5852], ["Ti", 0.752, 0.1527, 0.9173], ["Sc", 0.5346, 0.6336, 0.8758], ["O", 0.9273, 0.1927, 0.1912], ["O", 0.4791, 0.445, 0.2164], ["O", 0.2591, 0.9412, 0.3507], ["O", 0.0368, 0.005, 0.0724], ["Sc", 0.0799, 0.961, 0.4039], ["O", 0.2078, 0.0838, 0.9255], ["O", 0.6585, 0.0827, 0.7947], ["O", 0.0871, 0.9384, 0.768], ["O", 0.9235, 0.245, 0.4785], ["O", 0.2994, 0.7318, 0.1341], ["O", 0.604, 0.6693, 0.5241], ["O", 0.7317, 0.5962, 0.2751], ["O", 0.4449, 0.9014, 0.2116], ["O", 0.4283, 0.7733, 0.8298], ["Sc", 0.4415, 0.5957, 0.1166], ["O", 0.2142, 0.8247, 0.9428], ["O", 0.5358, 0.726, 0.0345], ["Sc", 0.8683, 0.9976, 0.159], ["Sc", 0.6437, 0.5097, 0.6356], ["Sc", 0.4409, 0.7372, 0.637], ["O", 0.5209, 0.4404, 0.495], ["O", 0.2839, 0.1155, 0.1306], ["O", 0.5847, 0.4891, 0.9971], ["O", 0.945, 0.665, 0.171], ["O", 0.846, 0.8192, 0.6587], ["O", 0.4302, 0.2847, 0.6345], ["Sc", 0.5211, 0.2539, 0.4635], ["Ti", 0.0764, 0.4764, 0.674], ["Sc", 0.3503, 0.4482, 0.5966], ["Ti", 0.8456, 0.7625, 0.2702], ["O", 0.3735, 0.3062, 0.0103], ["O", 0.3628, 0.5712, 0.9392], ["O", 0.8518, 0.7263, 0.4312], ["O", 0.3655, 0.7856, 0.473], ["O", 0.6853, 0.2649, 0.3677], ["O", 0.6834, 0.9189, 0.4547], ["O", 0.1117, 0.5918, 0.9797], ["O", 0.9557, 0.8968, 0.2827], ["O", 0.599, 0.8486, 0.6736], ["Sc", 0.0891, 0.2015, 0.5559], ["Sc", 0.2436, 0.6572, 0.8317], ["Sc", 0.0047, 0.2883, 0.3255], ["Ti", 0.3049, 0.407, 0.2834], ["O", 0.7775, 0.4925, 0.509], ["O", 0.5455, 0.2026, 0.1611], ["O", 0.1685, 0.3701, 0.5668], ["O", 0.0321, 0.5646, 0.5288], ["O", 0.0344, 0.6266, 0.7728], ["O", 0.1767, 0.7135, 0.3211], ["Sc", 0.3625, 0.9673, 0.5085], ["Sc", 0.1047, 0.1775, 0.0911], ["O", 0.4705, 0.6774, 0.2863], ["O", 0.7511, 0.0678, 0.2944], ["Sc", 0.5708, 0.5579, 0.3673], ["Ti", 0.5411, 0.3364, 0.0763], ["Ti", 0.9626, 0.6394, 0.918], ["Ti", 0.7104, 0.8051, 0.5544], ["O", 0.6484, 0.3658, 0.7382], ["O", 0.1643, 0.3114, 0.2293], ["O", 0.4627, 0.9989, 0.9733], ["O", 0.8287, 0.308, 0.8979]]}, "run_times": ["r²SCAN and HSE06 on the channel in our DFT code, 2 runs (3 to 12 atoms): 8 to 30 s each on 16 vCPUs (AMD EPYC, Intel Xeon).", "melt, quench and vibrations of the glass with PET-MAD, 6 runs (108 atoms): 1,281 to 2,616 s each on 4 vCPUs (AMD EPYC, Intel Xeon).", "r²SCAN relaxation of the glass in our DFT code, 6 runs (108 atoms): 129 to 663 s each on 16 vCPUs (AMD EPYC, Intel Xeon).", "levels of the glass in our DFT code, once with HSE06 and twice with dielectric-dependent PBE0, 6 runs (108 atoms): 391 to 522 s each on 16 vCPUs (AMD EPYC, Intel Xeon).", "melt and quench of the film with PET-MAD, 16 runs (128 atoms): 1,856 to 2,106 s each on 4 vCPUs (AMD EPYC).", "relaxation of the sheet on the film with PET-MAD and D3, 16 runs (164 atoms): 491 to 1,086 s each on 4 vCPUs (AMD EPYC).", "r²SCAN+rVV10 relaxation of the stack in our DFT code, 16 runs (164 atoms): 78 to 210 s each on 16 vCPUs (AMD EPYC, Intel Xeon)."]}